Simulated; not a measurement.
{"what": "Modifying a surface, as before an etch: added O, on bare CoSi₂(111), ending in a Si–Co–Si trilayer", "coverage": "27 O atoms in the cell, which is 24.6 per nm², or 3 for each (1×1) cell of the unreconstructed face", "series": "The coverage changes, through 1, 4, 9, 14, 18 and 27 in the cell.", "method": "Plane-wave PAW DFT in our DFT code, with a smooth cutoff centred on 570 eV, a shifted 3×3 mesh, a dipole correction, and Gaussian smearing of 0.2 eV, extrapolated to zero. Slabs and gases were relaxed in r²SCAN+rVV10. RPBE and rev-vdW-DF2 are single points on the r²SCAN+rVV10 structures and lattice, and of those only rev-vdW-DF2 has dispersion. The cell keeps the untreated lattice, so a modified layer can be strained. Energies have no zero-point, thermal or spin–orbit terms, and none is a barrier. Each slab's energy had a search for lower electronic states, spin-polarised ones included. Each gas is the lowest of a few shapes, in each functional's own lowest spin, which needn't be the measured ground state.", "starting_surface": "Co₂₇Si₅₄, over 109.8 Å². The slab was cut from the bulk crystal, with 3 Si–Co–Si trilayers. The lowest is held at the bulk's places.", "search": "Basin hopping with short anneals, on the learned potentials PET-MAD-XS and PET-MAD-S (1.6), which have no spin, tried 24,155 structures, with the added atoms on the surface, in its bonds and beneath it. From the lowest, 400 more were tried on another learned potential. The lowest structures at a neighbouring coverage (after a further search) were also tried here, first on a learned potential. The structure shown was missed by this coverage's own search, and found by a further search from a neighbouring coverage's lowest. The surface's own atoms could move, but none was added or lost. A structure didn't count if a molecule had come off, if two like added atoms had bonded, if one lay among the held atoms, or if it stood over 6 Å above the starting top. DFT calculated 28 of them and relaxed 12, with PET-MAD-S choosing the optimiser's steps. DFT ranked them without spin, apart from the few that had a search for lower states, and then tried 22 of the others again with spin. The lowest in this cell needn't be the real surface's form, nor one that it can reach.", "known_errors": "This surface's values haven't been checked against measurements. On elemental metals, r²SCAN+rVV10 overbound 14 measured adatoms by a mean 12% of their bonds (0.41 eV), and RPBE erred by 5%. Against nine measured enthalpies of reactions among main-group gases, the bare electronic energies were off by a mean 2% (0.16 eV) in r²SCAN+rVV10, 8% in RPBE, 5% in rev-vdW-DF2 and 2% in HSE06. Against four of tungsten's fluorides, which also lack spin–orbit coupling, r²SCAN+rVV10 overbound by a mean 7% (0.9 eV). Removal energies haven't been checked against measurements, and aren't etch rates. They can jump by several eV between coverages, with how well the hole heals. Of about 1,600 whose remaining atoms another calculation also reached, a fifth were over 10% lower with the rest in its lowest known form. RPBE's removal energies can be far below the others'. In one test each on Si, TiN and HfO₂, relaxing the slabs in RPBE at its own volume raised them by 1, 5 and 19% (up to 0.65 eV), which closed under a fifth of that difference. A second search, twice as hard and from another seed, ended over 0.05 eV a cell above or below the first in 3 of 78 plain overlayers, and in 33 of 76 rebuilt layers. Those 33 differed by a median 3% of the mean reaction energy (0.04 eV), and four by over 10%. On the same structures and one k-point, VASP differed from our DFT code by a mean 0.7% in both 173 reaction energies (0.01 eV) and 100 removal energies (0.03 eV). Lower structures can still have been missed. A rebuilt layer's shift of levels depends on the structure that its search ended in, which all the methods share. In 76 such layers a second search moved it by a mean 22% (0.24 eV) in r²SCAN+rVV10, and by up to 2 eV, with a change of sign. It moved 78 plain overlayers' shifts by a mean 4%, and seven of those by 0.05 to 0.5 eV. ", "doubts": ["Some of these results are doubtful; see the notes after them."], "lowest_structure_in_r²SCAN+rVV10": "Back bonds broken in the cell: 49. Added atoms that lie beneath a neighbour: 9. Atoms other than H, N, O, S and halogens that lie over 1.2 Å from the starting places that they best match: 7 Co (up to 5.9 Å) and 14 Si (up to 4.1 Å; 11 lifted by over 1.5 Å, and at most 3.6). With so many moved, another matching of the atoms could give far fewer broken and new bonds. New bonds among the surface's own atoms: 33 Co–Si, 2 Si–Si and 1 Co–Co.", "reaction_energies_eV (negative is downhill)": [{"reaction": "1/2 O₂(g) → O(surface)", "mean_from_the_starting_surface": {"r²SCAN+rVV10": -4.2, "RPBE": -3.56, "rev-vdW-DF2": -3.97}, "methods_on_its_sign": "they agree", "mean_from_18_to_27_in_the_cell": {"r²SCAN+rVV10": -4.07, "RPBE": -3.53, "rev-vdW-DF2": -3.92}}, {"reaction": "O(g) → O(surface)", "mean_from_the_starting_surface": {"r²SCAN+rVV10": -7.03, "RPBE": -6.46, "rev-vdW-DF2": -7.05}, "methods_on_its_sign": "they agree"}, {"reaction": "H₂O(g) → O(surface) + H₂(g)", "mean_from_the_starting_surface": {"r²SCAN+rVV10": -1.71, "RPBE": -1.2, "rev-vdW-DF2": -1.55}, "methods_on_its_sign": "they agree"}], "taking_off_an_atom": {"about": "The energy to take one atom of the surface into the gas, alone or with ligands from within 5 Å. PET-MAD-S ranked up to 12 unlike atoms that have enough within that reach, mostly with only their own and the nearest others, and DFT relaxed what the easiest of those left behind. That had no further search, so each value is an upper bound on its reaction's energy in this cell. A lone atom was taken from a modified site. Bonds and moves are net changes, since a like atom can drop into the hole. Only these products were tried.", "from_this_surface": [{"leaves_as": "Co(g)", "its_unpaired_electrons_in_r²SCAN+rVV10": 3, "energy_eV": {"r²SCAN+rVV10": 4.65, "RPBE": 3.89, "rev-vdW-DF2": 4.9}, "methods_on_the_sign": "they agree", "bonds_cut": {"Co–Si": 4, "Co–O": 2}, "atoms_tried": 1, "largest_move_of_the_rest_Å": 0.28, "doubts": ["Some of these results are doubtful; see the notes after them."], "notes_on_the_results": {"doubts": ["It's magnetic in r²SCAN+rVV10 (2.7 μB over all atoms) but hardly or not at all in RPBE, so that may be r²SCAN's known excess of magnetism."]}}, {"leaves_as": "CoO(g)", "its_unpaired_electrons_in_r²SCAN+rVV10": 3, "energy_eV": {"r²SCAN+rVV10": 8.2, "RPBE": 6.96, "rev-vdW-DF2": 8.05}, "methods_on_the_sign": "they agree", "bonds_cut": {"Co–Si": 6, "Si–O": 2, "Co–O": 1}, "net_bonds_gained_by_the_rest": {"Si–Si": 1}, "its_ligands": "It had none of its 1 ligand, and took 1 from other atoms.", "atoms_tried": 8, "largest_move_of_the_rest_Å": 0.93, "doubts": ["Some of these results are doubtful; see the notes after them."], "notes_on_the_results": {"doubts": ["It's magnetic in r²SCAN+rVV10 (3.2 μB over all atoms) but hardly or not at all in rev-vdW-DF2, so that may be r²SCAN's known excess of magnetism."]}}, {"leaves_as": "SiO(g)", "its_unpaired_electrons_in_r²SCAN+rVV10": 0, "energy_eV": {"r²SCAN+rVV10": 8.68, "RPBE": 7.52, "rev-vdW-DF2": 7.75}, "methods_on_the_sign": "they agree", "bonds_cut": {"Si–Si": 1, "Si–O": 4}, "net_bonds_gained_by_the_rest": {"Si–O": 3, "Co–O": 1}, "its_ligands": "It had 1 of its 1 ligand already.", "atoms_tried": 10, "largest_move_of_the_rest_Å": 1.87, "with_the_rest_in_its_lowest_known_form": {"about": "Another calculation reached a lower structure of the remaining atoms, by taking SiO off the surface with added O (27 in the cell), in another structure of that surface. Getting there from this one may take several hops, which weren't calculated.", "energy_eV": {"r²SCAN+rVV10": 6.39, "RPBE": 4.96, "rev-vdW-DF2": 5.28}}}], "from_the_starting_surface": [{"leaves_as": "Co(g)", "its_unpaired_electrons_in_r²SCAN+rVV10": 3, "energy_eV": {"r²SCAN+rVV10": 6.18, "RPBE": 5.77, "rev-vdW-DF2": 6.63}, "methods_on_the_sign": "they agree", "bonds_cut": {"Co–Si": 7}, "atoms_tried": 1, "largest_move_of_the_rest_Å": 0.15}]}, "the_modified_layer": {"about": "All in r²SCAN+rVV10, as means over each group. For the surface's own atoms, two numbers are the values before and after the modification. Bonds are judged by distance. A back bond joins two of the starting surface's atoms, other than H and terminal groups, and counts as broken once it's 25% longer or another atom has gone into it. ICOHP (more negative for a stronger covalent bond, and not a bond energy) and the bond order ICOBI come from our DFT code's own, still provisional projection, and compare only between bonds of the same elements. Bader's charges are left out where their basins are in doubt. Löwdin's depend on the projection, and show only trends.", "added_atoms": [{"atoms": "17 O, bonded to 2 Si", "height_over_those_Å": 0.45, "Bader_charge_e": -1.67, "Löwdin_charge_e": -0.81, "O–Si": {"length_Å": 1.62, "range_Å": [1.6, 1.68], "ICOHP_eV": -8.93, "ICOBI": 0.76}}, {"atoms": "7 O, bonded to 2 Si, with at least one of those over 0.6 Å above it", "height_over_those_Å": -0.34, "Bader_charge_e": -1.69, "Löwdin_charge_e": -0.82, "O–Si": {"length_Å": 1.638, "range_Å": [1.61, 1.67], "ICOHP_eV": -8.6, "ICOBI": 0.74}}, {"atoms": "2 O, bonded to 1 Co and 2 Si, with at least one of those over 0.6 Å above it", "height_over_those_Å": 0.37, "Bader_charge_e": -1.66, "Löwdin_charge_e": -0.82, "O–Co": {"length_Å": 2.072, "range_Å": [2.02, 2.12], "ICOHP_eV": -1.35, "ICOBI": 0.17}, "O–Si": {"length_Å": 1.676, "range_Å": [1.63, 1.72], "ICOHP_eV": -7.84, "ICOBI": 0.65}}, {"atoms": "1 O, bonded to 3 Si", "height_over_those_Å": 0.12, "Bader_charge_e": -1.73, "Löwdin_charge_e": -0.74, "O–Si": {"length_Å": 1.802, "range_Å": [1.74, 1.85], "ICOHP_eV": -5.89, "ICOBI": 0.53}}], "lowest_and_highest_added_atom_over_the_starting_top_Å": [-0.2, 4.73], "mean_distance_to_the_nearest_like_added_atom_Å": {"O": 2.57}, "the_surface's_atoms": [{"atoms": "1 Co, bonded to 2 O of the added atoms", "rise_Å": -0.07, "Bader_charge_e": [-1.03, 0.03], "change_of_Löwdin_charge_e": 0.27, "size_of_the_Hirshfeld_moment_μB": [0, 0.96], "back_bonds_an_atom": {"before": 7.0, "kept": 4.0, "broken": 3.0}, "kept_back_bonds": {"to": "Si", "length_Å": [2.302, 2.325], "ICOHP_eV": [-1.78, -1.99], "ICOBI": [0.287, 0.329]}}, {"atoms": "1 Si, bonded to 1 O of the added atoms", "rise_Å": 0.1, "Bader_charge_e": [0.57, 1.09], "change_of_Löwdin_charge_e": 0.19, "back_bonds_an_atom": {"before": 4.0, "kept": 4.0, "new": {"Co": 2.0}}, "kept_back_bonds": {"to": "Co", "length_Å": [2.303, 2.331], "ICOHP_eV": [-1.78, -1.94], "ICOBI": [0.275, 0.301]}}, {"atoms": "1 Si, bonded to 2 O of the added atoms", "rise_Å": 1.12, "Bader_charge_e": [0.57, 1.72], "change_of_Löwdin_charge_e": 0.77, "back_bonds_an_atom": {"before": 4.0, "kept": 1.0, "broken": 3.0, "new": {"Co": 1.0}}, "kept_back_bonds": {"to": "Co", "length_Å": [2.305, 2.231], "ICOHP_eV": [-1.73, -3.16], "ICOBI": [0.269, 0.551]}}, {"atoms": "3 Si, bonded to 3 O of the added atoms", "rise_Å": 0.66, "Bader_charge_e": [0.51, 2.26], "change_of_Löwdin_charge_e": 1.22, "back_bonds_an_atom": {"before": 3.7, "kept": 1.3, "broken": 2.3, "new": {"Si": 0.3}}, "kept_back_bonds": {"to": "Co", "length_Å": [2.306, 2.421], "ICOHP_eV": [-1.73, -2.24], "ICOBI": [0.269, 0.36]}}, {"atoms": "1 lifted Si, bonded to 3 O of the added atoms", "rise_Å": 1.54, "Bader_charge_e": [0.57, 2.49], "change_of_Löwdin_charge_e": 1.26, "back_bonds_an_atom": {"before": 4.0, "kept": 0.0, "broken": 4.0, "new": {"Co": 1.0}}}, {"atoms": "10 lifted Si, bonded to 4 O of the added atoms", "rise_Å": 2.79, "Bader_charge_e": [0.44, 3.35], "change_of_Löwdin_charge_e": 1.92, "back_bonds_an_atom": {"before": 3.2, "kept": 0.0, "broken": 3.2, "new": {"Si": 0.2}}}], "broken_back_bonds_in_the_cell": 49, "the_cell's_net_and_summed_absolute_moments_μB": {"after": [-0.24, 4.3]}}, "levels_eV": {"work_function_before_and_after": {"r²SCAN+rVV10": [5.33, 5.26], "RPBE": [5.05, 5.0], "rev-vdW-DF2": [5.3, 5.35]}, "its_change": {"r²SCAN+rVV10": -0.07, "RPBE": -0.05, "rev-vdW-DF2": 0.05}}, "other_structures": {"others_that_r²SCAN+rVV10_relaxed_to_within_0.01_to_0.2_eV_a_cell": 2, "some_with_other_sites_or_bonds (which needn't be the next lowest)": [{"r²SCAN+rVV10_energy_above_this_one_eV_a_cell": 0.11, "added_atoms": "16 O bonded to 2 Si; 9 O bonded to 2 Si, with at least one of those over 0.6 Å above it; 1 O bonded to 1 Co and 2 Si, with at least one of those over 0.6 Å above it; 1 O bonded to 3 Si, with at least one of those over 0.6 Å above it. Broken bonds of the surface's own: 48. New ones: 34."}, {"r²SCAN+rVV10_energy_above_this_one_eV_a_cell": 1.29, "added_atoms": "15 O bonded to 2 Si; 11 O bonded to 2 Si, with at least one of those over 0.6 Å above it; 1 O bonded to 3 Si, with at least one of those over 0.6 Å above it. Broken bonds of the surface's own: 47. New ones: 27."}]}, "structure": {"about": "Relaxed in r²SCAN+rVV10, in Cartesian Å, and without its 37 deepest atoms.", "cell": [[11.259, 0.0, 0.0], [-5.629, 9.75, 0.0], [0.0, 0.0, 27.0]], "added": ["O -1.07 7.55 14.32", "O -3.23 8.74 13.23", "O 1.27 6.67 13.20", "O 0.75 9.28 13.19", "O -2.97 6.13 12.87", "O 2.31 4.16 12.80", "O 8.76 0.17 12.49", "O 4.55 2.84 12.48", "O 2.26 1.50 12.40", "O 0.11 0.01 12.38", "O -0.12 4.77 12.12", "O -1.00 7.70 11.96", "O 6.90 1.88 11.95", "O 6.51 4.53 11.92", "O -1.03 2.31 11.90", "O -2.38 4.36 10.91", "O 1.93 5.89 10.81", "O -3.60 9.17 10.69", "O 1.26 9.37 10.59", "O 2.93 3.11 10.45", "O -3.70 6.53 10.36", "O 9.84 0.37 10.17", "O 5.51 3.04 10.02", "O 5.49 7.85 9.94", "O -0.12 3.59 9.78", "O 4.07 5.19 9.48", "O 2.96 7.83 9.39"], "others": ["Si 0.12 7.81 13.20", "Si -2.19 7.52 13.11", "Si 1.38 5.37 12.24", "Si -3.92 9.74 12.17", "Si 3.00 2.89 12.07", "Si 7.22 0.30 12.04", "Si 10.07 0.72 11.74", "Si 5.89 3.08 11.59", "Si 7.79 5.41 11.50", "Si -0.93 3.75 11.19", "Si -4.15 7.96 9.68", "Si 2.63 6.01 9.32", "Si 4.13 3.53 9.28", "Si 1.25 8.43 9.26", "Si 4.40 8.80 9.23", "Co 1.70 3.01 8.85", "Co 0.05 6.61 8.76", "Si -0.11 4.33 8.23", "Si -1.87 7.54 8.22", "Si 1.75 0.96 8.17", "Co -3.74 8.60 7.47", "Co 3.75 2.34 7.39", "Co 1.83 5.40 7.37", "Co 0.13 8.67 7.35", "Co -1.88 5.40 7.28", "Si 5.23 9.49 7.17", "Co -0.01 2.09 7.16", "Si 3.84 0.08 7.14", "Si 9.26 3.17 6.80", "Si 3.77 6.47 6.73", "Si 7.42 6.45 6.65", "Si 1.88 3.25 6.57", "Si 5.63 3.26 6.55", "Si 7.52 0.03 6.52", "Si 0.02 6.52 6.49", "Co 7.53 4.31 5.95", "Co 9.38 1.11 5.93", "Co 5.55 1.06 5.91", "Co -1.88 7.65 5.90", "Co 5.58 7.56 5.89", "Co -0.04 4.31 5.86", "Co 2.00 1.03 5.86", "Co 3.72 4.39 5.80", "Co 1.92 7.55 5.79"]}, "notes_on_the_results": {"doubts": ["It's magnetic in r²SCAN+rVV10 (4.3 μB over all atoms) but hardly or not at all in RPBE, so that may be r²SCAN's known excess of magnetism."]}, "run_times": ["r²SCAN+rVV10 relaxation of the starting surface in our DFT code, with other functionals' single points (81 atoms): 1,165 s on 16 vCPUs (AMD EPYC).", "r²SCAN+rVV10 relaxations of a gas in our DFT code, with other functionals' single points, 7 runs (1 to 3 atoms): 29 to 3,318 s each on 8 vCPUs (AMD EPYC).", "relaxations with the treatment undone, on the learned potential PET-MAD-S (1.6): 28 s on 32 vCPUs (Intel Xeon 6975P-C).", "r²SCAN+rVV10 relaxations of the surfaces that products leave behind, in our DFT code, with other functionals' single points, 2 runs (80 to 106 atoms): 651 to 9,663 s each on 32 vCPUs (Intel Xeon, Intel Xeon 6975P-C).", "basin hopping on the learned potentials PET-MAD-XS and PET-MAD-S (1.6), 6 runs (108 atoms): 1,857 to 6,786 s each on 16 vCPUs (AMD EPYC, Intel Xeon).", "random changes to structures, with no calculation, 2 runs: 8 to 10 s each on 4 vCPUs (Intel Xeon).", "relaxations with a learned potential, and not DFT, 6 runs (108 atoms): 2 to 29 s each on one shared H100.", "r²SCAN+rVV10 relaxations of a coverage's candidates in our DFT code, with other functionals' single points, 5 runs (108 atoms): 3,027 to 11,674 s each on 32 vCPUs (AMD EPYC, Intel Xeon, Intel Xeon 6975P-C)."]}